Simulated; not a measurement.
{"fragment": "SiH3", "formula": "SiH3", "covered_by": "O*, 16 in the cell, or 12.9 a nm²", "face": "tetragonal WSi₂(112)", "about": "Part of a network of reactions for the thermal atomic layer deposition of WSi2 on itself. The slab was cut from the crystal at rev-vdW-DF2's lattice (a = 3.226, c = 7.858 Å), and is 8.4 Å thick, with its lowest 57% of atoms held and Si outermost. In rev-vdW-DF2 it had the lowest surface energy of 19 endings of 9 low-index faces that aren't polar, each in its smallest cell, at chemical potentials midway between those of the film's equilibria with its two neighbouring solids. In rev-vdW-DF2's tests of this slab with Cl, CO and an adatom, a finer k-mesh than the energies' moved an energy of adsorption by up to 0.005 eV (0.3%), a wider cell (where the site was the same) by 0.04 eV (2.4%), and more held layers by 0.09 eV (5.5%), where the percentages are of those energies' mean size. Its outer atoms shift off their symmetric places, in patterns that lie within 0.02 eV a cell of one another. The film is taken to be this form of the crystal, though it may grow in another, or be amorphous.", "method": "Plane-wave PAW DFT in our DFT code. rev-vdW-DF2 made the structures and vibrations, from starts that learned potentials proposed, and r²SCAN+rVV10, optB88-vdW and RPBE are single points on those structures. optB88-vdW is close kin to rev-vdW-DF2, so their agreement shows little. RPBE has no dispersion, so it binds large fragments too weakly, to the slab and to each other. A star marks what is adsorbed. Energies are electronic, with no zero-point energy unless they say so. PET-MAD ran with D3 dispersion. The slab is W24Si60, with its lowest 48 atoms held, in a cell of 1.24 nm² by 25 Å, with a dipole correction. Its k-mesh is 2×2 shifted for structures and 3×3 for energies, which are extrapolated from a Gaussian smearing of 0.2 eV. Each energy had a search for lower electronic states. rev-vdW-DF2's also tested for a magnet, and the other methods have spin only where it found one. In a bond or a structure the slab's atoms are marked (s) and the layer's (l), and z is from the slab's highest atom under the layer alone. Atoms count as bonded within 1.22 times the sum of their covalent radii plus 0.1 Å, and hollows of different stacking aren't told apart. Wavenumbers are with the slab held still, so by the reduced mass the stretch of a bond to one of its atoms is too low, by up to about half where that atom is much the lighter. The layer is held still too, so the stretch of a heavy atom's bond to one of its light atoms can be several times too low. The layer's copies are spectators, and whatever the equation names is added to them. Every structure has that same count, which stay whole on the slab but are arranged anew, and its energy is taken against the layer alone, as its own search arranged it, which needn't be the lowest way. What is added can squeeze the spectators into the rest of a small cell, which can cost more than on a wide face at this coverage. Only a metal atom that is added, bare or in a complex, may bond to spectators, and not if one of its ligands is their like. Any other bond to one counts as another species, and so as another step. Whether such a layer would form, or last at a process's temperature, isn't tested here.", "the_layer_alone_in_rev-vdW-DF2": {"copies_by_their_bonds": {"O to 2 Si": 12, "O to 2 Si and 1 W": 3, "O to 1 Si and 1 W": 1}, "copies_under_a_slab_atom": 3, "it_rebuilds_the_face": "It moves atoms of the slab by up to about 1.7 Å."}, "known_errors": ["Against 9 binding energies of H, O and small molecules on Ru, Rh and Ir, derived from measurements, the mean absolute error was 0.33 eV (29% of the mean size) in rev-vdW-DF2, 0.49 (43%) in r²SCAN+rVV10, 0.33 (29%) in optB88-vdW and 0.29 (25%) in RPBE. In rev-vdW-DF2, all of them were too strong. RPBE's error is mostly that of NH₃ and two alkanes, which it binds too weakly or not at all. In rev-vdW-DF2, 7 differences between them of over 0.2 eV (0.61 on average) were 25% off, and 100% had the right sign. So rev-vdW-DF2 missed our pass mark (0.2 eV and 25%, with differences under 50% off and 85% right in sign). Trends between faces are barely tested. No measured case had a halogen, a precursor or a large ligand, or was on Mo or a compound.", "That check is of clean faces. Among spectators only two values were checked, water's binding among O on Ru and CO's barrier to burning among O on Rh (with 0.44 of a layer, against the measured 0.5), and the mean absolute error was 0.18 eV (20% of the mean size) in rev-vdW-DF2, 0.33 (37%) in r²SCAN+rVV10, 0.18 (21%) in optB88-vdW and 0.27 (30%) in RPBE. These are too few for a pass.", "A lower arrangement may exist. A fragment that is no step's reactant has seldom had such a start.", "Of 161 random states and tops on covered faces, a search twice as long from another seed found one lower by over 0.1 eV for 29 (18%), by 1.12 eV at most, and only a higher one for 25. It found one for 1 of the 2 that had none.", "In 14 random cases with no spin in the narrower cells, VASP's r²SCAN+rVV10 gave the saddles' heights over their two ends within 0.008 eV of this program's on average (1.0% of their mean size), and 0.04 eV at worst."], "search": "The learned potential PET-MAD relaxed 124 starts, and then 64 changes to the lowest. Some were set aside, as it bonded to a spectator (30 starts); one of the slab's atoms left its site (3 starts); it broke up (3 starts); two spectators came within bonding distance (1 start). Another learned potential relaxed the lowest again. DFT relaxed 5 of the proposed structures.", "reaction": "SiH4(g) → SiH3* + 0.5 H2(g)", "its_energy_eV": {"covered": {"rev-vdW-DF2": -0.21, "r²SCAN+rVV10": -0.19, "optB88-vdW": -0.34, "RPBE": 0.4, "range": "0.74 eV, 260% of their mean size (0.15 eV without RPBE)", "signs": "differ, but only by RPBE's"}, "clean": {"rev-vdW-DF2": -0.83, "r²SCAN+rVV10": -0.9, "optB88-vdW": -0.84, "RPBE": -0.55}}, "rise_from_the_clean_face_eV": {"rev-vdW-DF2": 0.62, "r²SCAN+rVV10": 0.72, "optB88-vdW": 0.5, "RPBE": 0.96, "range": "0.46 eV, 66% of their mean size (0.22 eV without RPBE)", "signs": "agree"}, "in_rev-vdW-DF2": {"bonded": "Si to 1 Si", "bonded_on_the_clean_face": "Si to 1 Si", "bonds_to_the_slab_Å": {"Si1–Si(s)": [2.4]}, "own_bonds_Å": {"Si1–H2": 1.49, "Si1–H3": 1.56, "Si1–H4": 1.49}, "bader_charge_e": -0.03, "bader_charges_e": {"Si1": 1.84, "H2": -0.62, "H3": -0.63, "H4": -0.62}, "work_function_eV": {"the_layer_alone": 5.9, "with_it": 5.69}, "wavenumbers_cm-1": "122 133 274 399 483 491 829 891 953 1735 2155 2183", "to_the_nearest_spectators_Å": ["H3–O(l) 2.78", "Si1–O(l) 3.09", "Si1–O(l) 3.18"], "structure_Å": "Si1 0.00 0.00 1.92; H2 0.13 1.32 2.60; H3 1.41 -0.25 1.31; H4 -0.18 -1.11 2.90; Si(s) -1.54 0.02 0.08; O(l) 3.99 0.56 0.63; O(l) 0.69 -2.70 0.58; O(l) 1.59 1.60 -0.32"}, "doubts": ["Some of these results are doubtful; see the notes after them."], "notes_on_the_results": {"doubts": ["SiH3*, with the layer, moves an atom of the slab by about 1.69 Å, so it doesn't simply lie on the face as that was cut.", "In rev-vdW-DF2 2 of 3 starts of SiH3* on the clean face didn't stay as they were. The lowest of those became SiH2* + H*, 0.44 eV below the given state, which may be short-lived."]}, "run_times": ["a search for a fragment's layers with the learned potential PET-MAD (113 atoms): 4,256 s on 16 vCPUs (AMD EPYC).", "anneals by molecular dynamics, and relaxations with a learned potential, and not DFT (100 atoms): 118 s on one shared H100.", "relaxations with a learned potential, and not DFT, 2 runs (100 to 104 atoms): 2 s each on one shared H100.", "rev-vdW-DF2 relaxation of a slab in our DFT code, 8 runs (100 to 104 atoms): 90 to 152 s each on 16 vCPUs (AMD EPYC, Intel Xeon).", "rev-vdW-DF2 single point on a slab in our DFT code, with a search for lower electronic states, 3 runs (100 to 104 atoms): 46 to 299 s each on 16 vCPUs (AMD EPYC, Intel Xeon).", "a search for a fragment's poses with the learned potential PET-MAD (88 atoms): 167 s on 16 vCPUs (AMD EPYC).", "a search for a fragment's poses among spectators with the learned potential PET-MAD (104 atoms): 1,432 s on 16 vCPUs (Intel Xeon).", "r²SCAN+rVV10 single point on a slab in our DFT code, with a search for lower electronic states, 2 runs (100 to 104 atoms): 129 to 146 s each on 16 vCPUs (AMD EPYC).", "optB88-vdW single point on a slab in our DFT code, with a search for lower electronic states, 2 runs (100 to 104 atoms): 42 to 60 s each on 16 vCPUs (AMD EPYC).", "RPBE single point on a slab in our DFT code, with a search for lower electronic states, 2 runs (100 to 104 atoms): 33 to 41 s each on 16 vCPUs (AMD EPYC).", "rev-vdW-DF2 force constants of an adsorbate by finite differences in our DFT code (104 atoms): 275 s on 16 vCPUs (AMD EPYC)."]}